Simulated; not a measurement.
{"formula": "RbVBr3", "space_group": "P6_3/mmc", "property": "phonon spectrum", "method": {"name": "harmonic phonons by finite displacements in r²SCAN+U+rVV10", "program": "Our DFT code for the forces and phonopy 4.13 for the interpolation, with our own scripts for the force constants and sums", "known_error": "In our tests of r²SCAN, 11 of 136 crystals with a measured structure had an imaginary mode, and in 7 crystals whose lowest mode was at 20i to 73i cm⁻¹, VASP's lay within 9 cm⁻¹ of it."}, "notes": ["Its magnetic state has less symmetry than its space group, as has any distortion that comes with it, which can split modes, and where it makes two kinds of one named point, the softer is listed.", "The LO–TO splitting is from Born charges and ε∞ found by perturbation theory in our DFT code with PBEsol+U, on the crystal as relaxed in PBEsol+U, with a U of 2.4 eV on V, so the longitudinal modes and the highest frequency are less sure than the rest.", "The optical frequencies at Γ are without the shift of the longitudinal modes.", "The zone's boundary is listed only where a wave doubles the cell.", "A negative frequency is an imaginary one.", "The remaining notes are on the crystal's structure and ground state.", "In our tests on five chlorides and bromides, the gap in r²SCAN with a U was up to 1.5 eV too narrow.", "r²SCAN+U+rVV10 can choose the wrong magnetic order, or give one to a crystal that really has none."], "caution": "Some of these results are doubtful; see the notes after them.", "structure": {"cell": {"a": 7.388, "c": 6.256}, "sites": [["Rb", "2c", "1/3", "2/3", 0.25], ["V", "2a", 0, 0, 0], ["Br", "6h", 0.8343, 0.6686, 0.25]], "relaxed_in": "r²SCAN+U+rVV10 (U = 1 eV on V)", "starting_structure": "a measured one from the Crystallography Open Database"}, "values": {"has_imaginary_modes": null, "highest_frequency_cm-1": 261, "optical_frequencies_at_gamma_cm-1": [20, 42, 42, 50, 50, 56, 56, 74, 86, 86, 96, 96, 103, 103, 103, 103, 126, 139, 139, 140, 172, 210, 210, 212, 248, 248, 257], "highest_longitudinal_frequency_at_gamma_cm-1": 258, "frequencies_at_zone_boundary_cm-1": {"M": [-7, 33, 36, 38, 41, 51, 53, 58, 61, 70, 83, 83, 90, 94, 97, 99, 102, 103, 106, 118, 138, 139, 152, 165, 209, 210, 212, 247, 249, 261], "A": [33, 33, 33, 33, 47, 47, 55, 55, 56, 56, 56, 56, 86, 86, 108, 108, 108, 108, 122, 122, 122, 122, 161, 161, 231, 231, 231, 231, 249, 249], "L": [40, 40, 41, 41, 51, 51, 57, 57, 61, 61, 70, 70, 81, 81, 101, 101, 108, 108, 123, 123, 131, 131, 154, 154, 229, 229, 233, 233, 240, 240]}, "dispersion_cm-1": {"(ζ, 0, 0)": {"ζ = 0": [0, 0, 0, 20, 42, 42, 50, 51, 56, 74, 78, 86, 86, 96, 96, 103, 103, 103, 103, 126, 139, 139, 140, 172, 209, 210, 212, 248, 257, 258], "ζ = 1/4*": [-4, 21, 30, 38, 40, 42, 50, 52, 58, 76, 77, 86, 87, 96, 98, 99, 103, 103, 104, 121, 138, 140, 147, 169, 209, 210, 212, 247, 254, 260], "ζ = 1/2": [-7, 33, 36, 38, 41, 51, 53, 58, 61, 70, 83, 83, 90, 94, 97, 99, 102, 103, 106, 118, 138, 139, 152, 165, 209, 210, 212, 247, 249, 261]}, "(ζ, ζ, 0)": {"ζ = 0": [0, 0, 0, 20, 42, 42, 50, 51, 56, 74, 78, 86, 86, 96, 96, 103, 103, 103, 103, 126, 139, 139, 140, 172, 209, 210, 212, 248, 257, 258], "ζ = 1/3": [-8, 38, 39, 39, 48, 48, 55, 58, 58, 69, 83, 86, 86, 98, 98, 98, 98, 105, 105, 116, 139, 147, 147, 163, 209, 209, 212, 249, 254, 254], "ζ = 1/2": [-7, 33, 36, 38, 41, 51, 53, 58, 61, 70, 83, 83, 90, 94, 97, 99, 102, 103, 106, 118, 138, 139, 152, 165, 209, 210, 212, 247, 249, 261]}, "(0, 0, ζ)": {"ζ = 0": [0, 0, 0, 20, 42, 50, 51, 56, 56, 59, 74, 86, 86, 96, 96, 103, 103, 103, 103, 126, 139, 139, 140, 172, 209, 210, 237, 248, 248, 257], "ζ = 1/4*": [12, 12, 34, 39, 44, 48, 48, 55, 55, 62, 69, 69, 69, 104, 105, 105, 105, 110, 110, 112, 134, 134, 150, 169, 216, 217, 241, 243, 243, 255], "ζ = 1/2": [33, 33, 33, 33, 47, 47, 55, 55, 56, 56, 56, 56, 86, 86, 108, 108, 108, 108, 122, 122, 122, 122, 161, 161, 231, 231, 231, 231, 249, 249]}}, "density_of_states": {"bin_width_cm-1": 20, "percent_of_modes": [1, 8, 21, 11, 7, 17, 7, 6, 2, 0, 5, 6, 8, 0], "percent_imaginary": 0.2}, "mean_frequency_cm-1": null, "zero_point_energy_meV_per_atom": null, "vibrational_entropy_J_per_K_mol_atoms": null, "isochoric_heat_capacity_J_per_K_mol_atoms": null}, "ground_state": {"method": "r²SCAN+U+rVV10", "program": "our DFT code", "energy_above_hull_meV_per_atom": 0, "magnetic_order": "antiferromagnetic"}, "notes_on_the_results": {"notes": ["The force constants are from frozen waves at 6 distinct wavevectors, on a superlattice that is at least 12 Å across. One more wave was calculated, where the interpolation was imaginary. 2 further waves were calculated apart, and the interpolation doesn't use them.", "It isn't settled whether any mode is imaginary. The lowest calculated mode is 8i cm⁻¹ at K. That mode's stiffness is within the calculation's noise of zero. It has 83% of its kinetic energy on Br and 17% on V, and moves the atoms mostly along c.", "The sums over the modes don't count as values, since they need every mode to be real, which is in doubt. With every imaginary mode, which is 0.2% of all, taken as a real one of the same size, the sums over the zone give a mean frequency of 114 cm⁻¹, a zero-point energy of 21.2 meV per atom, and at 298 K an entropy of 45.4 and a heat capacity of 24.1 J/(K·mol of atoms). The lowest gap in the spectrum runs from 172 to 209 cm⁻¹.", "The forces are those of its calculated antiferromagnetic order at 0 K.", "The dispersion's lines are in the reciprocal axes of the conventional cell, and run from Γ up to the wave that doubles the primitive cell. A point with * is interpolated, which is least sure for the lowest branches, and can make a real mode imaginary. At ζ = 0 the longitudinal modes have their shift for that direction. The moments make some equivalent directions unlike. Each line is only one of those, and its indices don't say which. Here the interpolation may well make the lowest modes too soft."]}, "run_times": {"this_property": ["Our DFT code, r²SCAN+U+rVV10 single point, 91 runs (spin-polarised): from 12 s (20 atoms, 32 k-points) to 91 s (60 atoms, 18 k-points) on 16 vCPUs (AMD EPYC), summing to 62 min.", "Our DFT code, PBEsol+U single point (20 atoms, 18 k-points, spin-polarised): 15 s on 4 vCPUs (AMD EPYC).", "Our DFT code, PBEsol+U single point (20 atoms, 90 k-points, spin-polarised): 9 s on 16 vCPUs (AMD EPYC).", "Our DFT code, PBEsol+U relaxation (20 atoms, 18 k-points, spin-polarised, 5 steps): 8 s on 16 vCPUs (AMD EPYC).", "Our DFT code, PBEsol+U single point with band energies, 2 runs (20 atoms, 90 k-points, spin-polarised): 20 s (bands at 39 k-points) and 31 s (bands at 49 k-points) on 16 vCPUs (AMD EPYC).", "Our DFT code, PBEsol+U DFPT permittivity and Born charges with their ground state (20 atoms, 36 k-points, further k-points of its own for the field's response, spin-polarised): 42 s on 16 vCPUs (AMD EPYC).", "phonopy, phonon spectrum and thermal properties from given force constants (10 atoms): 3 s on 4 vCPUs (AMD EPYC).", "phonopy, phonon density of states from given force constants (10 atoms): 2 s on 4 vCPUs (AMD EPYC).", "phonopy, phonon dispersion from given force constants (10 atoms): 2 s on 4 vCPUs (AMD EPYC).", "Together these used 17 vCPU-hours."]}}